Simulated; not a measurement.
{"formula": "C10H6OS2", "space_group": "P2_12_12_1", "property": "relaxed structure and formation energy", "method": {"name": "r²SCAN+rVV10", "program": "dft", "known_error": "On molecular and organic crystals with hydrogen in our tests, none with a Hubbard U, it put 14 formation energies 0.1 eV per atom below their measured enthalpies, and made volumes 5% too small, on average. Its competing phases and elements may have used any of our builds. Put on one zero, their energies agreed within 0.13 meV per atom in nine of ten, but about one magnetic run in fifty ended in another state."}, "notes": ["The hull is built from a list of measured and predicted phases of these elements, in the same method. Most of those were relaxed by a learned potential and then loosely by DFT, which in a few left the potential's cell as it was.", "The formation energy leaves out zero-point energy, which matters with so much hydrogen.", "The cohesive energy is relative to free atoms, and not to free molecules.", "An organic compound can lie far above the hull and still keep, since its bonds change only over high barriers.", "The groups are judged by their atoms' distances, and leave out bonds to metals.", "A label such as C1 counts that element's sites, in the structure's order.", "The formation energy is relative to graphite, H₂ molecules, O₂ molecules and orthorhombic S₈.", "Our list of phases has no other structure of this formula, so none was compared.", "In a crystal of molecules, the gap in r²SCAN+rVV10 was typically 35 to 45% narrower than by G₀W₀ in our tests."], "values": {"formation_energy_eV_per_atom": 0.032, "energy_above_hull_meV_per_atom": 268, "cohesive_energy_eV_per_atom": 5.24, "band_gap_eV": 2.6, "gap_is_direct": true, "least_direct_gap_eV": 2.6, "density_g_per_cm3": 1.56, "volume_Å3_per_atom": 11.56, "magnetic_order": "none", "covalent_groups_of_non_metals_per_formula_unit": {"C10H6OS2": 1}, "dimensions_of_bonding": 0, "is_polar": false, "nearest_neighbours_Å": {"C–H": 1.08, "C–O": 1.36, "C–C": 1.37, "C–S": 1.71}, "neighbours": {"C1, C2, C3 and C5": "1 H at 1.08 Å and 2 C at 1.37 to 1.42 Å (C–C–C 105 to 113°)", "C4 and C6": "2 C at 1.38 to 1.43 Å (107 to 128° apart) and 1 S at 1.72 to 1.73 Å", "C7 and C10": "2 C at 1.38 to 1.43 Å and 1 O at 1.36 to 1.38 Å", "C8 and C9": "1 H at 1.08 Å, 1 C at 1.37 Å and 1 S at 1.71 to 1.73 Å (C–C–S 112 to 114°)", "H1, H2, H3, H4, H5 and H6": "1 C at 1.08 Å", "O": "2 C at 1.36 and 1.38 Å (106° apart)", "S1 and S2": "2 C at 1.71 to 1.73 Å (91 to 92° apart)"}, "lowest_mixture_of_other_formulas": [{"formula": "C", "share_of_atoms": 0.474}, {"formula": "CH4", "space_group": "I-43m", "share_of_atoms": 0.263, "formation_energy_eV_per_atom": -0.258, "structure_is_from": "the Materials Project"}, {"formula": "H2O", "space_group": "R-3", "share_of_atoms": 0.158, "formation_energy_eV_per_atom": -1.067, "structure_is_from": "the Materials Project"}, {"formula": "S", "share_of_atoms": 0.105}], "energy_above_that_mixture_meV_per_atom": 268}, "structure": {"cell": {"a": 5.674, "b": 9.324, "c": 16.61}, "sites": [["C", "4a", -0.0016, 0.082, 0.4238], ["C", "4a", 0.0527, 0.2295, 0.8832], ["C", "4a", 0.0615, 0.4663, 0.0254], ["C", "4a", 0.06, 0.651, 0.679], ["C", "4a", 0.0801, 0.349, 0.2512], ["C", "4a", 0.1046, 0.9422, 0.5338], ["C", "4a", 0.1084, 0.8321, 0.5935], ["C", "4a", 0.2017, 0.4599, 0.2862], ["C", "4a", 0.2071, 0.1463, 0.4449], ["C", "4a", 0.2197, 0.2885, 0.1902], ["H", "4a", 0.095, 0.8157, 0.2313], ["H", "4a", 0.1086, 0.6166, 0.1265], ["H", "4a", 0.1439, 0.5287, 0.3345], ["H", "4a", 0.2197, 0.4026, 0.0316], ["H", "4a", 0.2262, 0.2143, 0.9084], ["H", "4a", 0.2061, 0.7634, 0.9169], ["O", "4a", 0.186, 0.1788, 0.1378], ["S", "4a", 0.0219, 0.5114, 0.7449], ["S", "4a", 0.1688, 0.9345, 0.0272]], "relaxed_in": "r²SCAN+rVV10", "before_relaxation": {"source": "a measured one from the Crystallography Open Database", "space_group": "P2_12_12_1", "cell": {"a": 5.684, "b": 9.437, "c": 16.884}, "sites": [["C", "4a", 0.001, 0.0769, 0.4227], ["C", "4a", 0.0464, 0.2357, 0.883], ["C", "4a", 0.0562, 0.4642, 0.0267], ["C", "4a", 0.0632, 0.6598, 0.6784], ["C", "4a", 0.0832, 0.3371, 0.249], ["C", "4a", 0.1094, 0.9447, 0.5325], ["C", "4a", 0.113, 0.8353, 0.5947], ["C", "4a", 0.203, 0.4492, 0.2848], ["C", "4a", 0.2153, 0.1402, 0.443], ["C", "4a", 0.2162, 0.2817, 0.1922], ["H", "4a", 0.0698, 0.8053, 0.2369], ["H", "4a", 0.0946, 0.6069, 0.1203], ["H", "4a", 0.1397, 0.5038, 0.327], ["H", "4a", 0.1933, 0.4075, 0.0324], ["H", "4a", 0.199, 0.2205, 0.9043], ["H", "4a", 0.214, 0.7846, 0.9142], ["O", "4a", 0.1828, 0.1719, 0.1389], ["S", "4a", 0.0226, 0.5215, 0.7446], ["S", "4a", 0.1651, 0.9353, 0.0265]]}}, "measured": ["Measured at 95 K: a = 5.684 Å, b = 9.437 Å and c = 16.884 Å (Henssler and Matzger, Organic letters, 2009; COD 1504005). The relaxed volume is 3.0% smaller. In the measured cell, the relaxed fractional coordinates put every atom but H within 0.12 Å of its measured place, and every H within 0.27 Å. A measured place of H is often rough, above all where it was found with X-rays, which hardly see H and put it too near the atom that it is bonded to. One C atom's 2 nearest C in the measured crystal lie at a mean of 1.36 Å, and in the relaxed one the same atoms lie at a mean of 1.39 Å. Either the calculation or the measurement may be at fault, since published coordinates are often much less sure than the cell."], "notes_on_the_results": {"notes": ["DFT reaches this structure both by itself and after a learned potential has taken the relaxation's first steps. No distortion of lower symmetry was looked for, except any that an order of spins or orbitals brings, so the crystal may be unstable against one.", "The strongest bonds, judged by their lengths, form separate C₁₀H₆OS₂ groups, and the shortest contact between those is H–O at 2.38 Å. Between atoms other than H it is C–S at 3.25 Å.", "No moments survive from a start with parallel spins.", "The band gap is direct, at a point near k = (0.4, 0.03, 0.08). Here k is in the reciprocal axes of the conventional cell."]}, "run_times": {"relaxation_and_ground_state": ["The learned potential PET-MAD, first guess at the structure, which DFT may not use (76 atoms): 35 s on 4 vCPUs (Intel Xeon).", "r²SCAN+rVV10 single point, 2 runs (76 atoms, 12 k-points, spin-polarised): 14 to 40 s each on 16 vCPUs.", "r²SCAN+rVV10 relaxation, 3 runs (76 atoms): from 14 s (48 k-points, 2 steps) to 53 s (12 k-points, 13 steps) on 16 vCPUs, summing to 92 s.", "r²SCAN+rVV10 single point with band energies, 3 runs (76 atoms, 12 k-points): from 25 s (bands at 28 k-points) to 37 s (bands at 17 k-points) on 16 vCPUs (Intel Xeon), summing to 90 s.", "Together these used 65 vCPU-minutes."]}}